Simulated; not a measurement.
{"formula": "ErMn2O5", "space_group": "Pbam", "property": "effective masses", "method": {"name": "r²SCAN+U without spin–orbit coupling or phonons, as the bare bands' conductivity masses, averaged over each edge's carriers at 300 K", "program": "Our DFT code and BoltzTraP2 26.3.1"}, "notes": ["A carrier's mass is the harmonic mean over directions.", "The distance to the next band is the least at one k-point, among the states within 0.1 eV of the edge.", "Real 4f levels, which are left out, can lie within the gap, and then take the place of a band edge.", "The moments are held in their order, which a real crystal may have lost at 300 K. Another order, even of nearly the same energy, can halve or double a heavy mass.", "Values are capped at 50 mₑ. A heavier mass is only rough, and the interpolation's noise can make it far too light.", "These masses can depend strongly on the U, and with the same U two codes differed by a quarter in one of our tests. Real carriers in such a crystal may hop as small polarons, which are left out.", "The remaining notes are on the crystal's structure and ground state.", "Er is calculated as trivalent, with its 4f electrons held in the core, so their moment and levels are left out. Its PAW file is pslibrary's, regenerated with an added f projector that was set by agreement with VASP.", "In our tests on oxides, the gap in r²SCAN with a U missed measured ones by 0.5 eV on average, and was about as often too wide as too narrow.", "r²SCAN+U can choose the wrong magnetic order, or give one to a crystal that really has none."], "caution": "Some of these results are doubtful; see the notes after them.", "structure": {"cell": {"a": 7.182, "b": 8.44, "c": 5.674}, "sites": [["Er", "4g", 0.1361, 0.3291, 0], ["Mn", "4e", 0, 0, 0.2538], ["Mn", "4h", 0.0862, 0.6514, 0.5], ["O", "4f", 0, 0.5, 0.2692], ["O", "4g", 0.1642, 0.0573, 0], ["O", "4h", 0.1509, 0.0693, 0.5], ["O", "8i", 0.1078, 0.7939, 0.2405]], "relaxed_in": "r²SCAN+U (U = 1.7 eV on Mn)", "starting_structure": "a measured one from the Crystallography Open Database"}, "values": {"electron_mass_mₑ": 4.3, "electron_masses_by_direction_mₑ": {"along c": 1.7, "along b": 17, "along a": 27}, "electron_density_of_states_mass_mₑ": 4.5, "effective_density_of_conduction_states_at_300_K_per_cm3": 2.4e+20, "distance_to_the_next_conduction_band_of_its_spin_eV": 0.0, "hole_mass_mₑ": 6.5, "hole_masses_by_direction_mₑ": {"along c": 4.2, "along a": 4.5, "along b": "over 50"}, "hole_density_of_states_mass_mₑ": 6.8, "effective_density_of_valence_states_at_300_K_per_cm3": 4.5e+20, "distance_to_the_next_valence_band_of_its_spin_eV": 0.0}, "ground_state": {"method": "r²SCAN+U", "program": "our DFT code", "energy_above_hull_meV_per_atom": 0, "magnetic_order_without_4f_moments": "antiferromagnetic"}, "notes_on_the_results": {"notes": ["Holes: 4.16 mₑ along c, 4.49 along a and 570 along b, with a harmonic mean of 6.46. Their density-of-states mass, with all bands and valleys, is 6.84 mₑ. At the edge's own wavevector, the next band of its spin lies 0.14 eV lower. Among the states within 0.1 eV of the edge, that vertical distance falls to zero.", "The gap of these bands, 1.73 eV, is well under HSE06's, 3.06, but HSE06 can overstate the gaps of such compounds, so either may be the nearer.", "The magnetic cell is twice as large as the crystal's primitive cell. That folds the bands, so the next band can be the same one, brought from another wavevector."], "on_the_method": {"known_error": "We have no test on magnets or on bands as narrow as its electrons' and holes', whose masses depend strongly on the functional and the U, and whose real carriers often hop as small polarons."}}, "run_times": {"this_property": ["Our DFT code, r²SCAN+U single point with band energies, 9 runs (64 atoms, 64 k-points, spin-polarised): from 89 s (bands at 1 k-point) to 8.8 min (bands at 160 k-points) on 16 vCPUs (AMD EPYC), summing to 51 min.", "BoltzTraP2, band interpolation and Boltzmann transport (64 atoms, 20 bands, 271 irreducible k-points): 7 s on 4 vCPUs (Intel Xeon).", "Together these used 14 vCPU-hours."]}}